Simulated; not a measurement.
{"fragment": "Ni(tmeda)Cl2", "formula": "NiC6H16N2Cl2", "covered_by": "Cl*, 10 in the cell, or 6.1 a nm²", "abbreviations": {"tmeda": "tetramethylethylenediamine, C6H16N2"}, "face": "NiAl(110)", "about": "Part of a network of reactions for the thermal atomic layer deposition of NiAl on itself. The slab was cut from the crystal at rev-vdW-DF2's lattice (a = 2.881 Å), and is 6.2 Å thick, with its lowest 50% of atoms held and Al and Ni outermost. In rev-vdW-DF2 it had the lowest surface energy of 8 endings of 5 low-index faces that aren't polar, each in its smallest cell, at chemical potentials midway between those of the film's equilibria with its two neighbouring solids. In rev-vdW-DF2's tests of this slab with Cl, CO and an adatom, a finer k-mesh than the energies' moved an energy of adsorption by up to 0.02 eV (1.2%), a wider cell (where the site was the same) by 0.01 eV (1.1%), and more held layers by 0.04 eV (2.9%), where the percentages are of those energies' mean size.", "method": "Plane-wave PAW DFT in our DFT code. rev-vdW-DF2 made the structures and vibrations, from starts that learned potentials proposed, and r²SCAN+rVV10, optB88-vdW and RPBE are single points on those structures. optB88-vdW is close kin to rev-vdW-DF2, so their agreement shows little. RPBE has no dispersion, so it binds large fragments too weakly, to the slab and to each other. A star marks what is adsorbed. Energies are electronic, with no zero-point energy unless they say so. PET-MAD ran with D3 dispersion. The slab is Al56Ni56, with its lowest 56 atoms held, in a cell of 1.64 nm² by 27.5 Å, with a dipole correction. Its k-mesh is 2×2 shifted for structures and 3×3 for energies, which are extrapolated from a Gaussian smearing of 0.2 eV. Each energy had a search for lower electronic states. rev-vdW-DF2's also tested for a magnet, and the other methods have spin only where it found one. In a bond or a structure the slab's atoms are marked (s) and the layer's (l), and z is from the slab's highest atom under the layer alone. Atoms count as bonded within 1.22 times the sum of their covalent radii plus 0.1 Å, and hollows of different stacking aren't told apart. Wavenumbers are with the slab held still, so by the reduced mass the stretch of a bond to one of its atoms is too low, by up to about half where that atom is much the lighter. The layer is held still too, so the stretch of a heavy atom's bond to one of its light atoms can be several times too low. The layer's copies are spectators, and whatever the equation names is added to them. Every structure has that same count, which stay whole on the slab but are arranged anew, and its energy is taken against the layer alone, as its own search arranged it, which needn't be the lowest way. What is added can squeeze the spectators into the rest of a small cell, which can cost more than on a wide face at this coverage. Only a metal atom that is added, bare or in a complex, may bond to spectators, and not if one of its ligands is their like. Any other bond to one counts as another species, and so as another step. Whether such a layer would form, or last at a process's temperature, isn't tested here.", "the_layer_alone_in_rev-vdW-DF2": {"copies_by_their_bonds": {"Cl to 2 Al and 1 Ni": 5, "Cl to 1 Al and 1 Ni": 4, "Cl to 1 Al and 2 Ni": 1}}, "known_errors": ["Against 9 binding energies of H, O and small molecules on Ru, Rh and Ir, derived from measurements, the mean absolute error was 0.33 eV (29% of the mean size) in rev-vdW-DF2, 0.49 (43%) in r²SCAN+rVV10, 0.33 (29%) in optB88-vdW and 0.29 (25%) in RPBE. In rev-vdW-DF2, all of them were too strong. RPBE's error is mostly that of NH₃ and two alkanes, which it binds too weakly or not at all. In rev-vdW-DF2, 7 differences between them of over 0.2 eV (0.61 on average) were 25% off, and 100% had the right sign. So rev-vdW-DF2 missed our pass mark (0.2 eV and 25%, with differences under 50% off and 85% right in sign). Trends between faces are barely tested. No measured case had a halogen, a precursor or a large ligand, or was on Mo or a compound.", "In all 26 whole reactions that were checked against tabulated enthalpies (of metal halides, carbonyls and RuO₄), all four methods put the way from the gaseous precursor to the film too far uphill, by a mean 1.6 to 1.9 eV a molecule (47% to 57% of the mean size). Their spread doesn't show this error, and how it's shared among the steps is unknown.", "That check is of clean faces. Among spectators only two values were checked, water's binding among O on Ru and CO's barrier to burning among O on Rh (with 0.44 of a layer, against the measured 0.5), and the mean absolute error was 0.18 eV (20% of the mean size) in rev-vdW-DF2, 0.33 (37%) in r²SCAN+rVV10, 0.18 (21%) in optB88-vdW and 0.27 (30%) in RPBE. These are too few for a pass.", "A lower arrangement may exist. A fragment that is no step's reactant has seldom had such a start.", "Of 161 random states and tops on covered faces, a search twice as long from another seed found one lower by over 0.1 eV for 29 (18%), by 1.12 eV at most, and only a higher one for 25. It found one for 1 of the 2 that had none.", "In 14 random cases with no spin in the narrower cells, VASP's r²SCAN+rVV10 gave the saddles' heights over their two ends within 0.008 eV of this program's on average (1.0% of their mean size), and 0.04 eV at worst."], "search": "The learned potential PET-MAD relaxed 56 starts, and then 32 changes to the lowest. The starts brought the free molecule down onto the layer or into a hole in it, or took its poses from the clean face, so a lower form may lie behind a barrier. Another learned potential relaxed the lowest again. DFT relaxed 6 of the proposed structures.", "reaction": "Ni(tmeda)Cl2(g) → Ni(tmeda)Cl2*", "its_energy_eV": {"covered": {"rev-vdW-DF2": -1.84, "r²SCAN+rVV10": -1.47, "optB88-vdW": -2.09, "RPBE": 0.06, "range": "2.15 eV, 158% of their mean size (0.62 eV without RPBE)", "signs": "differ, but only by RPBE's"}, "clean": {"rev-vdW-DF2": -1.61, "r²SCAN+rVV10": -1.44, "optB88-vdW": -1.77, "RPBE": -0.08}}, "rise_from_the_clean_face_eV": {"rev-vdW-DF2": -0.22, "r²SCAN+rVV10": -0.03, "optB88-vdW": -0.32, "RPBE": 0.14, "range": "0.46 eV, 259% of their mean size (0.29 eV without RPBE)", "signs": "differ, but only by RPBE's"}, "in_rev-vdW-DF2": {"bonded": "Cl to 1 Al (×2)", "bonded_on_the_clean_face": "Cl to 1 Al and 1 Ni; Cl to 1 Al", "bonds_to_the_slab_Å": {"Cl26–Al(s)": [2.33], "Cl27–Al(s)": [2.36]}, "own_bonds_Å": {"Ni1–N6": 2.04, "C2–N6": 1.49, "N6–C7": 1.48, "N6–C11": 1.48, "C11–C14": 1.51, "Ni1–N17": 2.02, "C14–N17": 1.49, "N17–C18": 1.48, "N17–C22": 1.48, "Ni1–Cl26": 2.22, "Ni1–Cl27": 2.28}, "bader_charge_e": -0.4, "bader_charges_e": {"Ni1": 0.67, "C2": 0.27, "N6": -0.92, "C7": 0.3, "C11": 0.31, "C14": 0.3, "N17": -0.93, "C18": 0.29, "C22": 0.28, "Cl26": -0.69, "Cl27": -0.7}, "work_function_eV": {"the_layer_alone": 5.05, "with_it": 3.41}, "moment_of_the_cell_μB": 0.57, "to_the_nearest_spectators_Å": ["H25–Cl(l) 2.64", "H3–Cl(l) 2.69", "H5–Cl(l) 2.71"], "structure_Å": "Ni1 0.00 0.00 3.62; C2 -2.83 0.22 4.00; H3 -2.67 1.27 3.70; H4 -3.75 0.15 4.61; H5 -2.95 -0.38 3.09; N6 -1.66 -0.28 4.76; C7 -1.93 -1.68 5.17; H8 -2.19 -2.28 4.29; H9 -1.04 -2.11 5.65; H10 -2.78 -1.71 5.88; C11 -1.44 0.53 5.99; H12 -2.39 0.68 6.53; H13 -0.77 -0.05 6.65; C14 -0.81 1.84 5.61; H15 -0.55 2.44 6.50; H16 -1.50 2.44 5.00; N17 0.41 1.60 4.79; C18 1.57 1.29 5.65; H19 2.45 1.11 5.02; H20 1.78 2.14 6.33; H21 1.37 0.38 6.25; C22 0.70 2.82 4.00; H23 1.61 2.68 3.41; H24 0.82 3.69 4.67; H25 -0.15 3.00 3.32; Cl26 -0.49 -1.79 2.40; Cl27 1.96 0.23 2.49; Al(s) -0.45 -1.43 0.09; Al(s) 1.87 0.22 0.13; Cl(l) 0.17 5.07 1.71; Cl(l) -2.80 3.25 1.88; Cl(l) -3.99 -2.55 1.85"}, "notes": ["Each method takes the free molecule at its own lowest spin, with 0 unpaired electrons in rev-vdW-DF2, but 2 in r²SCAN+rVV10 and 2 in RPBE. On the surface they all began from rev-vdW-DF2's spin, so one that favours another may bind it too weakly, by up to several tenths of an eV."], "run_times": ["a search for a fragment's layers with the learned potential PET-MAD (134 atoms): 3,970 s on 16 vCPUs (Intel Xeon).", "anneals by molecular dynamics, and relaxations with a learned potential, and not DFT (122 atoms): 92 s on one shared H100.", "relaxations with a learned potential, and not DFT, 2 runs (122 to 149 atoms): 1 to 2 s each on one shared H100.", "rev-vdW-DF2 relaxation of a slab in our DFT code, 11 runs (122 to 149 atoms): 157 to 4,926 s each on 16 vCPUs (AMD EPYC, Intel Xeon).", "rev-vdW-DF2 single point on a slab in our DFT code, with a search for lower electronic states, 3 runs (122 atoms): 98 to 788 s each on 16 vCPUs (AMD EPYC, Intel Xeon).", "a search for a fragment's poses with the learned potential PET-MAD (139 atoms): 612 s on 16 vCPUs (AMD EPYC).", "a search for a fragment's poses among spectators with the learned potential PET-MAD (149 atoms): 1,117 s on 16 vCPUs (Intel Xeon).", "r²SCAN+rVV10 single point on a slab in our DFT code, with a search for lower electronic states (122 atoms): 1,426 s on 16 vCPUs (Intel Xeon).", "optB88-vdW single point on a slab in our DFT code, with a search for lower electronic states (122 atoms): 155 s on 16 vCPUs (Intel Xeon).", "RPBE single point on a slab in our DFT code, with a search for lower electronic states (122 atoms): 144 s on 16 vCPUs (Intel Xeon).", "rev-vdW-DF2 single point on a slab in our DFT code, with a search for lower electronic states (149 atoms): 1,348 s on 32 vCPUs (Intel Xeon).", "rev-vdW-DF2 force constants of an adsorbate by finite differences in our DFT code, 5 runs (149 atoms): 3,210 to 5,602 s each on 16 vCPUs (AMD EPYC, Intel Xeon).", "r²SCAN+rVV10 single point on a slab in our DFT code, with a search for lower electronic states (149 atoms): 365 s on 32 vCPUs (AMD EPYC).", "optB88-vdW single point on a slab in our DFT code, with a search for lower electronic states (149 atoms): 486 s on 32 vCPUs (Intel Xeon).", "RPBE single point on a slab in our DFT code, with a search for lower electronic states (149 atoms): 244 s on 32 vCPUs (AMD EPYC)."]}